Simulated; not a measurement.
{"formula": "V4SiSb2", "space_group": "I4/mcm", "property": "magnetocrystalline anisotropy and orbital moments", "method": {"name": "r²SCAN with spin–orbit coupling, in the projected form, by second variation, summed by tetrahedra, without the spins' canting", "program": "dft", "known_error": "On 20 ferromagnetic metals in our tests, given their measured structures and orders, it had the measured easy direction for 16 and the anisotropy constant within a factor of two for 10, but another order can reverse its sign. r²SCAN has no unique form for spins that can tilt. On 60 random magnets with small cells, in the DFT code but with smearing, older PAW data and coarser k-meshes, the spin–orbit part in its multicollinear form, which we trust less, differed from the projected form's by a median of 21%, and had the other sign for 6."}, "notes": ["The anisotropy is for 0 K, and includes the dipolar energy. We haven't tested the orbital moments against measurements.", "The remaining notes are on the crystal's structure and ground state.", "r²SCAN can give a metal moments that are too large, or that the real one lacks, and can choose the wrong order."], "structure": {"cell": {"a": 10.024, "c": 4.718}, "sites": [["V", "16k", 0.0801, 0.2062, 0], ["Si", "4a", 0, 0, 0.25], ["Sb", "8h", 0.1483, 0.6483, 0]], "relaxed_in": "r²SCAN", "starting_structure": "a calculated one from the Materials Project"}, "values": {"anisotropy_constant_MJ_per_m3": -1.54, "anisotropy_energy_meV_per_magnetic_atom": -0.29, "easy_plane_at_right_angles_to": "c", "direction_is_clear_of_the_k_point_error": true, "orbital_moments_μB": {"spins along c": {"V": -0.012}, "spins along a": {"V": -0.009}}}, "ground_state": {"method": "r²SCAN", "program": "dft", "energy_above_hull_meV_per_atom": 8, "magnetic_order": "antiferromagnetic"}, "notes_on_the_results": {"notes": ["In the calculated order, spins are opposed in all of the V–V pairs at 2.85 Å and in all at 2.96 Å. The real crystal's pattern can be another.", "Spin–orbit coupling is added to the collinear state by second variation. In r²SCAN the spin moments within atomic spheres are V ±1.50 μB.", "The spins lie in the plane at right angles to c. Along c they cost 0.285 meV per magnetic atom more, so K = −1.54 MJ/m³, to within about 0.06 from the k-points and how they are summed.", "In meV per magnetic atom, the energy along a less that along c is made of −0.282 from spin–orbit coupling in second variation with smearing, +0.012 from removing the smearing and −0.016 from the dipolar fields between the atoms (without a sample's shape). Half the change in each element's spin–orbit energy is V −0.094, Si −0.006, Sb −0.177. That splits what two elements cause together equally between them, and would add up to the first part if second order were exact.", "Orbital moments are means over a site's atoms, projected on orthogonalised (Löwdin) atomic orbitals, in second variation, and positive where parallel to the atom's spin.", "The dipolar part is summed over the spin density of the run without spin–orbit coupling. It leaves out each atom's field on itself, taking an atom to be all the points that lie nearest to it.", "In its projected form, r²SCAN sees the spin density only along the direction that is being tested, so a tilt of the spins away from that direction has no exchange field. Symmetry lets the spins cant when they lie along some of these directions. The projected form leaves out the energy of that canting, which can exceed the whole anisotropy, and reverse its sign.", "The finest k-mesh has 1,536 points. The directions' energies are summed on it by tetrahedra, which have no smearing but converge more slowly with the k-mesh. The density, the spin and orbital moments and the elements' shares have a Gaussian smearing of 0.1 eV. The PAW data and the cutoff, of 429 eV, are the defaults of the DFT code."]}, "run_times": {"this_property": ["r²SCAN single point (14 atoms, 192 k-points, spin-polarised): 26 s on 4 vCPUs (Intel Xeon).", "NumPy and SciPy, dipolar sum over the spin density: 8 s on 4 vCPUs (Intel Xeon).", "r²SCAN single point with force-theorem magnetic anisotropy, continued from the converged state (14 atoms, 192 k-points, 1,536-point k-mesh for the non-self-consistent bands, spin-polarised): 4.0 min on 4 vCPUs (Intel Xeon).", "Together these used 18 vCPU-minutes."]}}